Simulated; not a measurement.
{"formula": "NaCuUTe3", "space_group": "Cmcm", "property": "magnetic ground state among collinear orders", "method": {"name": "r²SCAN+rVV10", "program": "dft", "known_error": "On compounds of Ce, Yb and the actinides in our tests, it told rightly whether a magnet has a net moment or is an antiferromagnet in 29 of 41, and gave moments to 30 of 43 that have no magnetic order. Its competing phases and elements may have used any of our builds. Put on one zero, their energies agreed within 0.13 meV per atom in nine of ten, but about one magnetic run in fifty ended in another state."}, "notes": ["The moments are spins alone, and a site's is that within a sphere whose radius is about 0.4 of its atom's shortest bond.", "A label such as Te1 counts that element's sites, in the structure's order.", "The values with spin–orbit coupling rest on a further run, with no atom moved and the spins started along c. All the others leave it out. A small change in an actinide's spin doesn't show that the coupling matters little.", "A partly filled 5f shell has several states in r²SCAN, and a calculation can end in one that is up to 0.1 eV per atom above the lowest, with another gap and another ranking of the magnetic orders.", "The moments on uranium are the spins alone, without the orbital moment, which opposes the spin and is usually as large or larger. The real moments on uranium, and their order, may be quite different, or they may vanish."], "caution": "Some of these results are doubtful; see the notes after them.", "structure": {"cell": {"a": 4.252, "b": 14.461, "c": 11.342}, "sites": [["Na", "4c", 0, 0.2415, 0.25], ["Cu", "4c", 0, 0.5275, 0.25], ["U", "4a", 0, 0, 0], ["Te", "4c", 0, 0.9187, 0.25], ["Te", "8f", 0, 0.3589, 0.5724]], "relaxed_in": "r²SCAN+rVV10", "starting_structure": "a calculated one from the Open Quantum Materials Database"}, "values": {"magnetic_order": "antiferromagnetic", "kind_of_order_is_decided_in_this_method": true, "net_moment_μB_per_formula_unit": 0.0, "site_moments_μB": {"U": [2.19, -2.19], "Te1": [0.05, -0.05]}, "with_spin_orbit": {"sizes_of_spin_moments_μB": {"U": 2.04}}, "without_it_on_the_same_k_points": {"sizes_of_spin_moments_μB": {"U": 2.19}}, "list_of_orders": [{"order": "the ground state's order (spins opposed in all of the U–U pairs at 4.25 Å, none at 5.67 Å and half at 7.54 Å)", "energy_meV_per_magnetic_atom": -8.8}, {"order": "spins opposed in none of the U–U pairs at 4.25 Å, half at 5.67 Å and none at 7.54 Å", "energy_meV_per_magnetic_atom": -5.4}, {"order": "spins opposed in all of the U–U pairs at 4.25 Å, half at 5.67 Å and half at 7.54 Å", "energy_meV_per_magnetic_atom": -5.1}, {"order": "spins opposed in none of the U–U pairs at 4.25 Å, half at 5.67 Å and all at 7.54 Å", "energy_meV_per_magnetic_atom": -1.7}, {"order": "parallel spins", "energy_meV_per_magnetic_atom": 0}]}, "ground_state": {"method": "r²SCAN+rVV10", "program": "dft", "energy_above_hull_meV_per_atom": 0}, "notes_on_the_results": {"notes": ["By their coarse meshes of k-points, the list's energies can be several meV off.", "Spins are opposed in all of the U–U pairs at 4.25 Å and in none at 5.67 Å. The spins form alternating (110) layers, 4.1 Å apart.", "This is the lowest state found from ten collinear starts. The list's distances and energies, per U, are from rougher runs with fewer k-points, on the structure relaxed from parallel spins. With the full k-points, and relaxed only where that promised a gain, this state lies 8.6 meV per U below parallel spins. Relaxing this order promised next to no gain, so its structure is the one to which the parallel start relaxed. The list leaves out further states, from −1.2 up. In the list, the states at −5.4 and −1.7 are metals.", "The ground state's band edges weren't searched for again with spin–orbit coupling, so its gap with that may be too wide.", "In r²SCAN+rVV10, a gap as narrow as this crystal's is often half the real one, or less."]}}